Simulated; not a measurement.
{"what": "The least recoil energy that knocks H₂O off a surface, as in sputtering and in the ion step of plasma atomic layer etching", "surface": "α-cristobalite SiO₂(101) with 4.9 single silanols per nm², then modified (added HCl: 2 in the cell, or 1.2 per nm²)", "kick": "It's given to the group H₂O, led by its O, along the outward normal. All its atoms get the same velocity, whereas a real collision usually hits one. Of a recoil of the O alone, only 89% would be the motion of the group as a whole, so its threshold could be quite different.", "series": "Other records change the material, its ending, the modifier, its coverage, the kicked atoms or the angle.", "method": "Born–Oppenheimer molecular dynamics in plane-wave PAW DFT, with r²SCAN in VASP, a cutoff of 400 eV and no dipole correction. So these trajectories have PREC = Accurate, a tolerance of 2e-6 eV for the electrons, and steps at most two thirds as long. The cell has Γ alone, Gaussian smearing of 0.08 eV, whose free energy it follows, and the PAW files Cl, H, O and Si.", "search": "The kicked atoms are given one common velocity, and the rest start still, at 0 K. Velocity Verlet moves them on VASP's forces, with no thermostat and a time step that keeps each move under about 0.1 Å. As bonds stretch, the electrons are solved again from spin-polarised starts, and a lower state is taken. A trial near the threshold then goes back to about where that state became the lower. The energy that it still gains is added to the outward motion of the kicked atoms and their ligands. A trial ends once the leading atom has turned back, or has come clear, with whatever it carries, by 2.5 Å more than the covalent radii's sum and at least 4 Å, or by 0.8 Å less once it's over the whole slab and pulled by under 0.2 eV/Å. One that does neither in 1.6 ps or 1,050 steps, or that nears the slab's next image, counts as not leaving. One that is clear counts as leaving if it has energy to spare. That is its kinetic energy along the normal, less the binding that remains and the numerical drift of the total energy, of which a hot molecule, or one with atoms that weren't kicked, is charged only its rise's share. The binding comes from the slab and the fragment calculated apart, each neutral and as it stands. Kicks are tried until one that takes it off and one that doesn't lie within 6%. That assumes that a stronger kick never does less, which can fail where the atom runs into others or can take them with it. Where that seemed likely, a weaker kick was tried too.", "limits": "This is one site and one direction, and counts only the first flight. What leaves is taken to be neutral, and the electrons stay in their lowest state that was found. Their total spin is free to change, which a real flight may be too quick for, and would then cost more. There are no vibrations, which would spread the threshold, and no spin–orbit coupling, which would lower it for a heavy open-shell atom. It isn't the ion energy at which sputtering begins, since an ion passes on only part of its energy, and that has to be turned outwards.", "check_against_measurements": "Three thresholds in r²SCAN were checked against electron-beam damage. A threshold's largest part is the energy to free an atom, which was checked by 24 elements' cohesive energies, without zero-point or spin–orbit terms. In r²SCAN those are a mean of 0.36 eV (6%) off, and the differences between elements 0.51 eV (25%), of which 94% have the right sign. The three thresholds meet the marks that were set beforehand, and those differences miss theirs, of 20%. Neither check has a surface of this sort, so it's unchecked.", "slab": "Cl₂H₁₈O₆₄Si₃₂, over 163 Å². The slab was cut from the bulk crystal, with two sheets of tetrahedra. Its lowest layers are held at the bulk's places, and their cut bonds are capped with H. Its top was annealed with the learned potential PET-MAD-S 1.6, and r²SCAN+rVV10 then chose among several forms. The modified layer is the lowest, in r²SCAN+rVV10 in our DFT code, of those that learned potentials proposed after 3,948 trial structures. A plasma leaves a layer that is less ordered, and often thicker. Its lattice is r²SCAN+rVV10's, from our DFT code. Its free atoms were relaxed in r²SCAN in VASP, to a largest force of 0.04 eV/Å.", "threshold_in_r²SCAN": {"eV": 6.89, "between_eV": [6.704, 7.073], "found": "as the middle of those two kicks, to within 2.7%", "the_O_leaves_just_above_it_as": "H₂O", "ratio_to_the_frozen_removal_energy": 1.11}, "the_kicked_atoms": {"about": "In r²SCAN, before the kick. Bonds are judged by distance, up to 1.25 times the covalent radii's sum, but none is counted between a compound's cations, and only one for an H on a non-metal. Bader's charges scatter by about 0.1 e between like atoms.", "kicked_mass_Da": 18.0, "depth_of_the_O_under_the_highest_atom_Å": 1.4, "bonds_to_the_rest_Å": {"O–Si": [1.65]}, "bonds_within_the_group_Å": {"O–H": [1.07, 1.18]}, "in_the_way": "Going straight, a kicked H would pass 1.53 Å from Cl 110. They're 1.74 Å apart at rest, and their covalent radii sum to 1.33.", "Bader_charges_e": {"the_kicked_O": -1.48, "the_whole_group": -0.14, "mean_of_the_atoms_that_hold_it": {"Si": 3.23}}, "the_slab's_gap_on_these_k_points_eV": 5.56}, "frozen_removal_energy": {"about": "The energy to take the kicked atoms far away with every atom frozen, theirs and the slab's, as single points on the r²SCAN structure. The slab and the free atoms are each neutral, and each the lowest that a few starting spins led to. The other methods start from r²SCAN's electronic states, and only rVV10 has long-range dispersion. Nothing relaxes, so it's more than a desorption energy.", "eV": {"r²SCAN": 6.22, "r²SCAN+rVV10": 6.33, "PBEsol": 6.07, "RPBE": 5.14, "HSE06": 6.3}, "the_methods": "agree that it costs energy", "spread_eV": 1.19, "spread_%_of_r²SCAN's": 19.1, "moments_in_r²SCAN_μB": {"free H₂O": 0, "the slab that is left": 0.0}}, "trials_in_r²SCAN": [{"kick_eV": 6.704, "outcome": "the O turned back", "after_fs": 458, "steps_calculated": 693, "highest_rise_of_the_group's_centre_Å": 3.5, "drift_of_the_total_energy_%_of_the_kick": 0.1}, {"kick_eV": 7.073, "outcome": "H₂O leaves", "after_fs": 174, "steps_calculated": 265, "highest_rise_of_the_group's_centre_Å": 4.27, "kinetic_energy_along_the_normal_eV": 0.18, "binding_that_remains_eV": 0.09, "spare_eV": 0.09, "drift_of_the_total_energy_%_of_the_kick": 0.1}], "the_slowest_flight_that_left": {"about": "In r²SCAN, after the kick of 7.073 eV. The rise, the kinetic energy and the pull are along the normal, for the centre of mass of the kicked atoms with any ligands that hung on them, less any that have broken away. Their moment is that within the PAW spheres, which hold only part of it.", "columns": ["fs", "rise_Å", "kinetic_energy_eV", "the_cell's_potential_energy_eV", "pull_back_eV_per_Å", "moment_μB"], "rows": [[6.2, 0.51, 4.96, 1.9, 5.55, 0.0], [14.48, 1.02, 2.6, 3.72, 3.81, 0.0], [25.53, 1.5, 1.28, 4.35, 1.85, 0.0], [42.17, 2.01, 0.63, 4.82, 0.7, 0.0], [64.13, 2.51, 0.37, 5.44, 0.35, 0.0], [91.28, 3.01, 0.27, 5.35, 0.13, 0.0], [121.59, 3.5, 0.23, 5.26, 0.06, 0.0], [155.29, 4.01, 0.19, 5.5, 0.06, 0.0]], "hardest_pull_eV_per_Å": 5.63, "at_a_rise_of_Å": 0.45, "as_H₂O_comes_clear": {"angle_from_the_normal_deg": 52, "kinetic_energy_of_its_sideways_motion_eV": 0.3, "kinetic_energy_of_its_rotation_and_vibration_eV": 0.14, "kinetic_energy_of_the_slab_eV": 0.86, "largest_move_of_an_atom_of_the_slab_Å": 1.79}}, "tests_of_the_method": {"The frozen removal energy in r²SCAN on a shifted 2×2 mesh": {"eV": 6.22, "difference_eV": 0.0, "difference_%": 0.0}}, "structure": {"about": "In Å, with atoms counted from 0.", "cell": [[12.857, 0.0, 0.0], [-2.052, 12.692, 0.0], [0.0, 0.0, 23.7]], "symbols": ["O", "O", "O", "O", "Si", "Si", "Si", "Si", "O", "O", "O", "O", "Si", "Si", "Si", "Si", "O", "O", "O", "O", "O", "O", "O", "O", "Si", "Si", "Si", "Si", "O", "O", "O", "O", "H", "H", "H", "H", "H", "H", "H", "H", "Si", "Si", "Si", "Si", "O", "O", "O", "O", "O", "O", "O", "O", "O", "O", "O", "O", "O", "O", "O", "O", "Si", "Si", "Si", "Si", "O", "O", "O", "O", "Si", "Si", "Si", "Si", "O", "O", "O", "O", "O", "O", "O", "O", "Si", "Si", "Si", "Si", "O", "O", "O", "O", "Si", "Si", "Si", "Si", "O", "O", "O", "O", "O", "O", "O", "O", "O", "O", "O", "O", "H", "Cl", "H", "H", "H", "H", "Cl", "H", "H", "H", "H", "H"], "positions": [[7.535, 10.621, 3.332], [5.86, 1.102, 3.332], [11.262, 7.448, 3.332], [2.133, 4.275, 3.332], [8.264, 12.061, 3.355], [6.589, 2.542, 3.355], [-0.866, 8.888, 3.355], [2.862, 5.715, 3.355], [9.266, 0.518, 3.774], [5.539, 3.691, 3.774], [10.942, 10.037, 3.774], [1.812, 6.864, 3.774], [3.929, 9.813, 3.843], [2.254, 0.294, 3.843], [7.656, 6.64, 3.843], [11.383, 3.467, 3.843], [5.402, 9.162, 3.898], [1.675, 12.335, 3.898], [9.129, 5.989, 3.898], [0.0, 2.816, 3.898], [4.058, 11.358, 4.29], [2.383, 1.84, 4.29], [7.785, 8.186, 4.29], [11.512, 5.013, 4.29], [6.907, 9.536, 4.345], [5.232, 0.017, 4.345], [10.634, 6.363, 4.345], [1.505, 3.19, 4.345], [9.48, 12.096, 4.414], [7.806, 2.577, 4.414], [0.351, 8.923, 4.414], [4.078, 5.75, 4.414], [8.755, 12.333, 2.0], [7.08, 2.814, 2.0], [-0.375, 9.16, 2.0], [3.353, 5.987, 2.0], [3.405, 9.703, 2.474], [1.73, 0.184, 2.474], [7.132, 6.53, 2.474], [10.859, 3.357, 2.474], [9.103, 1.717, 4.854], [5.375, 4.893, 4.847], [10.785, 11.24, 4.851], [1.648, 8.064, 4.845], [2.953, 9.016, 4.862], [-0.777, 12.201, 4.86], [6.683, 5.844, 4.865], [10.402, 2.68, 4.864], [6.921, 10.14, 5.842], [5.266, 0.681, 5.816], [10.619, 6.95, 5.851], [1.519, 3.83, 5.836], [8.934, 1.128, 6.349], [5.176, 4.313, 6.34], [10.66, 10.654, 6.353], [1.432, 7.462, 6.324], [5.745, 8.491, 7.52], [1.97, 11.648, 7.304], [9.388, 5.388, 7.6], [0.177, 2.179, 7.329], [6.41, 9.944, 7.362], [4.731, 0.401, 7.31], [10.146, 6.797, 7.379], [0.966, 3.582, 7.331], [5.37, 11.111, 7.739], [3.666, 1.548, 7.73], [9.146, 7.992, 7.783], [-0.027, 4.767, 7.8], [9.515, 1.278, 7.855], [5.784, 4.479, 7.829], [11.283, 10.87, 7.839], [2.136, 7.64, 7.773], [10.995, 0.652, 7.973], [7.256, 3.808, 7.89], [-0.115, 10.214, 7.999], [3.598, 6.968, 7.747], [2.285, 9.196, 8.148], [-1.465, 12.437, 8.197], [5.946, 6.013, 8.275], [9.645, 2.846, 8.25], [5.028, 7.348, 8.418], [1.426, 10.545, 8.362], [8.74, 4.162, 8.405], [12.509, 1.05, 8.365], [7.679, 10.087, 8.366], [5.944, 0.485, 8.365], [11.424, 6.902, 8.361], [2.188, 3.585, 8.398], [5.148, 12.279, 8.85], [3.502, 2.743, 8.797], [8.959, 9.228, 8.805], [-0.163, 6.016, 8.817], [8.52, 0.533, 8.88], [4.803, 3.687, 8.846], [10.283, 10.132, 8.872], [1.189, 6.882, 8.848], [4.767, 7.755, 9.938], [1.532, 11.088, 9.879], [8.694, 4.607, 9.993], [-0.288, 1.611, 9.886], [4.737, 11.698, 10.291], [-0.977, -6.011, 11.164], [8.699, 8.626, 10.316], [-0.565, 5.577, 10.342], [5.317, 11.063, 10.773], [3.207, 1.996, 10.667], [7.865, 8.986, 10.889], [2.41, 11.225, 10.265], [0.516, 1.453, 10.395], [-0.021, -6.141, 10.99], [6.447, 9.561, 11.715], [0.038, 5.036, 10.864], [5.33, 8.317, 10.518], [-1.428, -6.799, 10.756], [8.348, 3.957, 10.617], [-1.514, -4.984, 10.751]], "held_atoms": [0, 1, 2, 3, 4, 5, 6, 7, 8, 9, 10, 11, 12, 13, 14, 15, 16, 17, 18, 19, 20, 21, 22, 23, 24, 25, 26, 27, 28, 29, 30, 31, 32, 33, 34, 35, 36, 37, 38, 39], "kicked_atoms": [102, 106, 115], "direction_of_the_kick": [0, 0, 1], "moves_of_over_0.2_Å_by_the_end_of_the_trial_at_7.073_eV": {"O 50": [0.24, -0.19, 0.02], "O 57": [0.22, -0.03, 0.02], "Si 62": [0.17, -0.18, -0.02], "O 64": [-0.19, -0.1, 0.12], "O 66": [0.16, -0.02, -0.42], "O 74": [0.15, 0.13, -0.03], "O 84": [0.09, 0.0, -0.37], "O 85": [0.06, 0.18, -0.09], "O 86": [-0.05, -0.11, 0.19], "Si 90": [0.25, 0.27, -1.04], "O 92": [0.03, -0.26, -0.04], "O 94": [0.1, -0.14, -0.14], "O 96": [0.08, -0.21, 0.04], "O 100": [-0.32, 0.16, 0.0], "O 101": [0.56, 0.31, 1.14], "O 102": [3.19, 1.41, 4.35], "O 103": [0.22, -0.33, 0.0], "H 104": [-0.49, 0.06, 0.13], "H 106": [3.13, 1.23, 4.03], "H 108": [-0.98, -0.26, 0.25], "H 109": [0.08, -0.26, 0.85], "Cl 110": [-1.15, 0.13, 0.14], "H 111": [0.23, -0.45, -0.2], "H 112": [-0.33, 0.01, 0.08], "H 113": [0.09, 0.84, 1.57], "H 114": [-0.26, 0.16, 0.02], "H 115": [2.46, 1.58, 3.35]}}, "run_times": ["r²SCAN relaxation in VASP (116 atoms): 390 s on 32 vCPUs (AMD EPYC).", "single point in VASP (r²SCAN), 5 runs (113 to 116 atoms): 77 to 1,405 s each on 32 vCPUs (AMD EPYC).", "single points of a free atom or molecule in VASP, in several spin states (r²SCAN), 2 runs (3 atoms): 85 to 116 s each on 16 vCPUs (AMD EPYC).", "a leg of a r²SCAN trajectory in VASP, 31 runs (116 atoms): 830 to 4,986 s each on 32 vCPUs (AMD EPYC, Intel Xeon).", "single points in VASP (r²SCAN, r²SCAN+rVV10, PBEsol, RPBE), 2 runs (113 to 116 atoms): 110 to 557 s each on 32 vCPUs (AMD EPYC, Intel Xeon).", "single points of a free atom or molecule in VASP, in several spin states (r²SCAN, r²SCAN+rVV10, PBEsol, RPBE) (3 atoms): 69 s on 16 vCPUs (AMD EPYC).", "r²SCAN single point in VASP, with Bader's charges by critic2 (116 atoms): 151 s on 32 vCPUs (Intel Xeon).", "single points in VASP (r²SCAN, HSE06), 2 runs (113 to 116 atoms): 402 to 1,113 s each on 32 vCPUs (AMD EPYC).", "single points of a free atom or molecule in VASP, in several spin states (r²SCAN, HSE06) (3 atoms): 46 s on 16 vCPUs (AMD EPYC)."]}